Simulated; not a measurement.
{"formula": "YPd4Ga2", "space_group": "P4_2/mnm", "property": "relaxed structure and formation energy", "method": {"name": "r²SCAN", "program": "dft", "known_error": "On alloys and other crystals with few anions or none in our tests, it missed measured formation enthalpies by 0.05 eV per atom and volumes by 1.5% on average. Its competing phases and elements may have used any of our builds. Put on one zero, their energies agreed within 0.13 meV per atom in nine of ten, but about one magnetic run in fifty ended in another state."}, "notes": ["A learned potential took the relaxation's first steps, and DFT finished it. No distortion of lower symmetry was looked for, except any that an order of spins or orbitals brings, so the crystal may be unstable against one.", "The hull is built from a list of measured and predicted phases of these elements, in the same method. Most of those were relaxed by a learned potential and then loosely by DFT, which in a few left the potential's cell as it was.", "In our tests the cohesive energies of 22 transition metals missed by 0.4 eV per atom on average, and a compound carries its elements' errors in proportion.", "The states at the Fermi level are averaged over about 0.1 eV.", "The formation energy is relative to hcp Y (ferromagnetic in r²SCAN, unlike the real metal; the moments lower that metal by about 40 meV per Y atom), fcc Pd (ferromagnetic in r²SCAN, unlike the real metal; the moments lower that metal by about 10 meV per Pd atom) and α-Ga.", "Our list of phases has no other structure of this formula, so none was compared."], "structure": {"cell": {"a": 7.81, "c": 3.898}, "sites": [["Y", "2a", 0, 0, 0], ["Pd", "8i", 0.1708, 0.5783, 0], ["Ga", "4f", 0.2771, 0.2771, 0]], "relaxed_in": "r²SCAN", "before_relaxation": {"source": "a calculated one from the Alexandria database", "space_group": "P4_2/mnm", "cell": {"a": 7.86, "c": 3.947}, "sites": [["Y", "2a", 0, 0, 0], ["Pd", "8i", 0.1704, 0.5789, 0], ["Ga", "4f", 0.2772, 0.2772, 0]]}}, "values": {"formation_energy_eV_per_atom": -0.777, "energy_above_hull_meV_per_atom": 54, "cohesive_energy_eV_per_atom": 4.52, "band_gap_eV": 0.0, "states_at_fermi_level_per_eV_per_atom": 0.35, "unenhanced_sommerfeld_coefficient_mJ_per_K2_per_mol_of_atoms": 0.83, "density_g_per_cm3": 9.13, "volume_Å3_per_atom": 16.98, "magnetic_order": "none", "dimensions_of_bonding": 3, "is_polar": false, "nearest_neighbours_Å": {"Pd–Ga": 2.49, "Y–Ga": 3.06}, "neighbours": {"Y": "6 Ga (2 at 3.06 and 4 at 3.14 Å) and 12 Pd (8 at 3.28 and 4 at 3.55 Å)", "Pd": "3 Ga (1 at 2.49 and 2 at 2.52 Å), 6 Pd (1 at 2.77, 4 at 2.85 and 1 at 2.94 Å) and 3 Y (2 at 3.28 and 1 at 3.55 Å)", "Ga": "6 Pd (2 at 2.49 and 4 at 2.52 Å) and 3 Y (1 at 3.06 and 2 at 3.14 Å)"}, "shortest_distances_of_other_pairs_Å": {"Y–Y": 3.9, "Ga–Ga": 3.9}, "lowest_mixture_of_other_formulas": [{"formula": "YPd6Ga4", "space_group": "P-6m2", "share_of_atoms": 0.524, "formation_energy_eV_per_atom": -0.785, "structure_is_from": "Alexandria"}, {"formula": "YPd3Ga2", "space_group": "P6_3/mmc", "share_of_atoms": 0.245, "formation_energy_eV_per_atom": -0.853, "structure_is_from": "Alexandria"}, {"formula": "Y4Pd12Ga", "space_group": "Im-3m", "share_of_atoms": 0.231, "formation_energy_eV_per_atom": -0.91, "structure_is_from": "Alexandria"}], "energy_above_that_mixture_meV_per_atom": 54}, "notes_on_the_results": {"notes": ["No lower state came from starting with parallel spins."]}, "run_times": {"relaxation_and_ground_state": ["The learned potential PET-MAD, first guess at the structure, which DFT may not use (14 atoms): 9 s on 4 vCPUs (AMD EPYC).", "r²SCAN single point, 5 runs (14 atoms): from 10 s (160 k-points, light settings) to 25 s (32 k-points, spin-polarised) on 4 vCPUs (Intel Xeon), summing to 95 s.", "r²SCAN relaxation (14 atoms, 160 k-points, 6 steps): 10 s on 16 vCPUs (Intel Xeon).", "r²SCAN single point with band energies (14 atoms, 180 k-points, bands at 118 k-points): 18 s on 16 vCPUs (Intel Xeon).", "Together these used 14 vCPU-minutes."]}}